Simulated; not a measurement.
{"formula": "Fe2Pd8In", "space_group": "C2/m", "property": "Bader charges", "method": {"name": "r²SCAN, with Bader's analysis of the density", "program": "our DFT code", "known_error": "In our tests on over 100 crystals, our DFT code's and VASP's mean charges of an element differed by 0.01 e in the median, and by about 0.3 e at most, in perchlorates, where our DFT code's match a calculation with all the electrons."}, "notes": ["Sites are numbered by element in the order of the structure's list, and are given only where an element's atoms differ by 0.05 e or more.", "A Bader charge is not an oxidation state: in a salt it's usually smaller, and in an alloy it also counts how the atoms share the space.", "Our own script averages the atoms' charges, and gives any maximum of the density on a bond between two like atoms of a non-metal or metalloid to those atoms.", "Electrons between the atoms, as in an electride, count as an atom's unless the density has a maximum there.", "The remaining notes are on the crystal's structure and ground state.", "r²SCAN puts the magnetic metals Cr, Fe and Co too low in energy beside many of their compounds, so one that has been made can seem unstable, most of all where that element is among its competing phases.", "r²SCAN can give a metal moments that are too large, or that the real one lacks, and can choose the wrong order."], "structure": {"cell": {"a": 13.893, "b": 3.984, "c": 6.201, "beta": 106.38}, "sites": [["Fe", "4i", 0.2768, 0, 0.3479], ["Pd", "4i", 0.1018, 0, 0.4677], ["Pd", "4i", 0.1821, 0, 0.921], ["Pd", "4i", 0.3506, 0, 0.7889], ["Pd", "4i", 0.4548, 0, 0.2728], ["In", "2a", 0, 0, 0]], "relaxed_in": "r²SCAN", "starting_structure": "a calculated one from the Alexandria database"}, "values": {"mean_charges_e": {"Fe": 0.81, "Pd": -0.3, "In": 0.81}, "charges_of_unlike_sites_e": {"Pd1": -0.31, "Pd2": -0.29, "Pd3": -0.35, "Pd4": -0.26}, "mean_basin_volumes_Å3": {"Fe": 10.7, "Pd": 16.1, "In": 14.7}}, "ground_state": {"method": "r²SCAN", "program": "our DFT code", "energy_above_hull_meV_per_atom": 21, "magnetic_order": "ferromagnetic"}, "run_times": {"this_property": ["Our DFT code, r²SCAN single point with Bader charges (11 atoms, 640 k-points, spin-polarised): 1.8 min on 16 vCPUs (AMD EPYC)."]}}